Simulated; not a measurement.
{"formula": "RbLiBaF4", "space_group": "Cmcm", "property": "effective masses", "method": {"name": "r²SCAN without spin–orbit coupling or phonons, as the bare bands' conductivity masses, averaged over each edge's carriers at 300 K", "program": "The DFT code and BoltzTraP2 26.3.1", "known_error": "We have no test on bands as narrow as its holes', whose masses depend strongly on the functional, and whose real carriers often hop as small polarons, while in our tests the electrons' masses of 12 semiconductors were 8% off HSE06's."}, "notes": ["A carrier's mass is the harmonic mean over directions.", "The distance to the next band is the least at one k-point, among the states within 0.1 eV of the edge.", "Values are capped at 50 mₑ. A heavier mass is only rough, and the interpolation's noise can make it far too light.", "Coordinates of k are in the reciprocal axes of the conventional cell.", "The remaining notes are on the crystal's structure and ground state.", "The gap of a halide in r²SCAN is typically 25 to 35% too narrow, by our tests."], "structure": {"cell": {"a": 5.595, "b": 14.134, "c": 5.564}, "sites": [["Rb", "4c", 0, 0.1042, 0.25], ["Li", "4c", 0, 0.7651, 0.25], ["Ba", "4c", 0, 0.3783, 0.25], ["F", "4c", 0, 0.5659, 0.25], ["F", "4c", 0, 0.904, 0.25], ["F", "8d", 0.25, 0.25, 0]], "relaxed_in": "r²SCAN", "starting_structure": "a calculated one from the Alexandria database"}, "values": {"electron_mass_mₑ": 0.59, "electron_masses_by_direction_mₑ": {"along c": 0.52, "along a": 0.54, "along b": 0.76}, "electron_density_of_states_mass_mₑ": 0.67, "effective_density_of_conduction_states_at_300_K_per_cm3": 1.4e+19, "conduction_bottom_at": "Γ", "distance_to_the_next_conduction_band_eV": 0.29, "hole_mass_mₑ": 4.5, "hole_masses_by_direction_mₑ": {"along c": 2.3, "along a": 4.3, "along b": "over 50"}, "hole_density_of_states_mass_mₑ": 7.4, "effective_density_of_valence_states_at_300_K_per_cm3": 5e+20, "valence_top_at": "zone-boundary point k = (0, 1, 0)", "distance_to_the_next_valence_band_eV": 0.0}, "ground_state": {"method": "r²SCAN", "program": "dft", "energy_above_hull_meV_per_atom": 22, "magnetic_order": "none"}, "notes_on_the_results": {"notes": ["The valence band comes within 0.02 eV of its top at Γ too.", "Holes, whose edge lies at the zone-boundary point k = (0, 1, 0): 2.30 mₑ along c, 4.32 along a and over 450 along b, with a harmonic mean of 4.48. Their band comes within 0.02 eV of that edge at Γ, where the gap counts as direct. Their density-of-states mass, with all bands and valleys, is 7.40 mₑ. At the edge's own wavevector, the next band lies 0.13 eV lower. Among the states within 0.1 eV of the edge, that vertical distance falls to zero."]}, "run_times": {"this_property": ["r²SCAN single point with band energies, 3 runs (14 atoms, 48 k-points): from 14 s (bands at 1 k-point) to 18 s (bands at 58 k-points) on 4 vCPUs (Intel Xeon), summing to 47 s.", "r²SCAN single point with band energies, 4 runs (14 atoms, 48 k-points): from 15 s to 27 s (both of those: bands at 320 k-points) on 16 vCPUs (Intel Xeon), summing to 74 s.", "BoltzTraP2, band interpolation and Boltzmann transport (14 atoms, 11 bands, 526 irreducible k-points): 21 s on 4 vCPUs (AMD EPYC).", "Together these used 24 vCPU-minutes."]}}